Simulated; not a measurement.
{"formula": "Pa2AgAl3", "space_group": "P6_3/mmc", "property": "Bader charges", "method": {"name": "r²SCAN, with Bader's analysis of the density", "program": "our DFT code", "known_error": "In our tests on over 100 crystals, our DFT code's and VASP's mean charges of an element differed by 0.01 e in the median, and by about 0.3 e at most, in perchlorates, where our DFT code's match a calculation with all the electrons."}, "notes": ["A Bader charge is not an oxidation state: in a salt it's usually smaller, and in an alloy it also counts how the atoms share the space.", "Our own script averages the atoms' charges, and gives any maximum of the density on a bond between two like atoms of a non-metal or metalloid to those atoms.", "Electrons between the atoms, as in an electride, count as an atom's unless the density has a maximum there.", "The values leave out spin–orbit coupling.", "The remaining notes are on the crystal's structure and ground state.", "Few compounds of Pa have been made, so a missing competing phase is likelier than usual.", "A partly filled 5f shell has several states in r²SCAN, and a calculation can end in one that is up to 0.1 eV per atom above the lowest, with another gap and another ranking of the magnetic orders. In our tests, r²SCAN's volumes for metals with moments on uranium, plutonium or americium ran from 6% too small to 15% too large.", "The ground state's moments on protactinium are the spins alone, without the orbital moments that spin–orbit coupling brings. The real moments on protactinium, and their order, may be quite different, and in many such metals they vanish.", "DFT can miss strong correlation in the 5f bands of protactinium, so the real states at the Fermi level may be quite different."], "caution": "The crystal's structure or ground state is in some doubt; see the notes after the results.", "values": {"mean_charges_e": {"Pa": 0.69, "Ag": -1.55, "Al": 0.06}, "mean_basin_volumes_Å3": {"Pa": 24.2, "Ag": 23.9, "Al": 15.7}}, "structure": {"cell": {"a": 5.693, "c": 8.501}, "sites": [["Pa", "4f", "1/3", "2/3", 0.0913], ["Ag", "2a", 0, 0, 0], ["Al", "6h", 0.8269, 0.6538, 0.25]], "relaxed_in": "r²SCAN", "starting_structure": "a calculated one from the Open Quantum Materials Database"}, "ground_state": {"method": "r²SCAN", "program": "our DFT code", "energy_above_hull_meV_per_atom": 0, "magnetic_order": "antiferromagnetic"}, "notes_on_the_results": {"notes": ["The remaining notes are on the crystal's structure and ground state.", "DFT often gives a metal weak moments that the real one lacks, so this one's may not be real."]}, "run_times": {"this_property": ["Our DFT code, r²SCAN single point with Bader charges (24 atoms, 300 k-points, spin-polarised): 4.4 min on 16 vCPUs (Intel Xeon)."]}}